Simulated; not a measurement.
{"property": "migration barrier, by several methods", "host": "GaN", "host_structure": "wurtzite", "defect": "interstitial Cr", "charge": 3, "unpaired_electrons": 3, "definition": "The highest point of the lowest path that was found on which the guest can travel without end in at least one direction, counted from the defect's lowest form (a form is a relaxed local minimum), at a fixed charge and spin. As for diffusion in equilibrium, the path needn't pass through that form, though a guest that starts there has to get out of it first. The guest may take a host atom's site while that atom stays beside it (within 3.3 Å for the lowest form, unless the path has a lower one, and about 4.7 Å on the way, or 0.3 Å more in the larger cell). It leaves out the energy to form the defect, and any trapping at others. That path is r²SCAN's, for travel within the (0 0 1) plane. A rough first look in r²SCAN tried the charges +3, +2, +1 and 0. This one was taken as the lowest of those over part of the gap. It needn't be the stable one at a given Fermi level.", "in_every_method": "The structures are r²SCAN's, in fixed supercells on the host's r²SCAN lattice, and the other methods' values are at those. A method shares the doubts of those that it builds on. There is no zero-point, thermal or spin–orbit term, and the two functionals have no added dispersion term. The number of unpaired electrons is held. A charged cell has a uniform background, and no correction, which would nearly cancel in a barrier.", "check_against_measurements": "Only the two functionals were set against measurements of anything like this defect. The search can miss a lower form or path, which no later method would mend, and a measured barrier can include trapping or be along a harder direction.", "methods": [{"method": "r²SCAN", "program": "dft", "how": "Plane-wave PAW DFT, on the host's r²SCAN lattice, with the supercell fixed and all atoms free. Forms were relaxed from many starts and joined by climbing-image elastic bands, in r²SCAN at 420 eV, in 96 sites with one mean-value k-point. The search then went on from its low forms and hops in 300 sites with one mean-value k-point. In all it took 77 relaxations and 63 bands in r²SCAN. r²SCAN's barrier is from single points on the deciding structures, at 520 eV with 2×2×2 k-points. Those runs were made earlier, and aren't among the times below.", "known_error": "It missed 10 loosely measured barriers of interstitials, most in nitrides, by 0.43 eV on average (at worst 1.15 too low).", "barrier_eV": 2.17}, {"method": "HSE06", "program": "dft", "how": "r²SCAN's value, plus the change from r²SCAN to HSE06 in self-consistent single points, in 96 sites at 520 eV with one mean-value k-point.", "known_error": "With its own structures it did about as well as r²SCAN on those.", "barrier_eV": 2.16}, {"method": "RPA+ on r²SCAN's orbitals", "program": "dft", "how": "r²SCAN's value, plus the change from r²SCAN to exact exchange with random-phase correlation and a local short-range correction, evaluated once on r²SCAN's orbitals. That is for the whole cell of 96 sites at 500 eV, without the cores' correlation, at the one k-point (½, ½, 0).", "known_error": "It wasn't checked on this sort of defect, and was no nearer than r²SCAN to other guests' measured barriers. Another k-point moved its change by up to 0.24 eV in a test with a small gap, and by 0.03 or less in four others.", "barrier_eV": 2.21, "each_run_with_its_scf": ["43.1 minutes on 32 vCPUs, with 35 GiB", "45.0 minutes on 32 vCPUs, with 35 GiB"]}, {"method": "RPA+ on HSE06's orbitals", "program": "dft", "how": "HSE06's value, plus the change from HSE06 to exact exchange with random-phase correlation and a local short-range correction, evaluated once on HSE06's orbitals. That is for the whole cell of 96 sites at 500 eV, without the cores' correlation, at the one k-point (½, ½, 0).", "known_error": "It wasn't checked on this sort of defect, and was no nearer than r²SCAN to other guests' measured barriers. Other k-points moved its change by up to 0.05 eV in five hops in Si and Ge.", "barrier_eV": 2.28, "each_run_with_its_scf": ["47.9 minutes on 60 vCPUs, with 48 GiB", "71.0 minutes on 60 vCPUs, with 48 GiB"]}, {"method": "CCSD(T) embedded in RPA+", "program": "dft", "how": "The value in RPA+ on HSE06's orbitals, plus the change when coupled cluster with singles, doubles and perturbative triples replaces it for a region around the defect, in the same cell and at the same k-point. It keeps about 8 to 11 virtual natural orbitals for each occupied one, with an MP2 correction for more. The rest of the crystal stays in RPA+.", "known_error": "It wasn't checked on this sort of defect, and was no nearer than r²SCAN to other guests' measured barriers. A larger region or more virtual orbitals moved it by up to 0.03 eV in five simple closed-shell hops.", "why_null": "It wasn't run, since a region of whole shells, with all the nearest neighbours of the atoms that change, would have over about 33 occupied orbitals, the limit that was set for these machines' memory.", "barrier_eV": null}], "structures": {"about": "r²SCAN's places in the smaller cell, in Å, of the atoms near the change, at the minimum and then at the saddle, where like atoms are paired by nearness. The saddle needn't lie beside the minimum, so the arrows needn't show a single hop, and an atom's periodic image may be nearer to the guest than the place that is shown.", "unit_cell_ang": [[3.183, 0.0, 0.0], [-1.591, 2.757, 0.0], [0.0, 0.0, 5.183]], "supercell_ang": [[0.0, 0.0, -10.367], [9.549, -5.513, 0.0], [-9.549, -5.513, 0.0]], "atoms": ["Cr 0.00 0.00 0.00 → 1.22 -0.89 0.51", "Ga 1.68 -0.97 1.83 → 2.58 -0.49 2.44", "N 0.00 -1.76 1.04 → -0.18 -1.94 0.96", "N 1.59 -0.92 3.73 → 1.65 -0.89 3.96", "N 3.20 -1.85 1.10 → 3.23 -1.78 1.13", "N 1.52 0.88 1.04 → 1.66 0.86 1.16", "N 1.52 -0.88 -1.41 → 1.56 -0.94 -1.38", "N -1.52 0.88 1.04 → -1.56 0.91 1.09", "N -1.52 -0.88 -1.41 → -1.69 -0.89 -1.57", "N 0.00 1.76 -1.42 → -0.03 1.86 -1.49", "Ga 1.83 1.06 -1.01 → 1.60 1.07 -1.01", "Ga 0.00 -2.11 -1.01 → -0.28 -1.99 -1.07", "Ga -1.83 1.06 -1.01 → -1.60 0.92 -0.86", "N 4.77 -0.92 3.68 → 4.69 -0.91 3.66", "Ga 4.79 -0.92 1.74 → 4.97 -0.92 1.68", "Ga 3.20 -1.85 4.35 → 3.23 -1.94 4.53", "Ga 3.20 1.85 1.74 → 3.29 1.96 1.73", "Ga 0.00 1.95 1.83 → 0.00 1.84 1.77", "Ga -1.68 -0.97 1.83 → -1.66 -0.91 1.73", "N 3.17 1.83 3.67 → 3.16 1.80 3.68", "Ga 3.18 -1.83 -0.84 → 3.29 -1.88 -0.90", "Ga 1.60 0.92 4.35 → 1.55 1.00 4.48", "N 4.76 0.91 1.09 → 4.80 0.92 1.10", "Ga 3.19 -3.68 1.74 → 3.19 -3.66 1.77", "Ga 0.00 -1.84 4.35 → -0.02 -1.85 4.32", "Ga 0.00 -3.69 1.74 → 0.00 -3.72 1.74", "Ga 4.78 0.91 4.31 → 4.79 0.93 4.35"]}, "run_times": ["r²SCAN single point, in the DFT code, 2 runs (97 atoms): 24 to 27 s each on 16 vCPUs (AMD EPYC).", "HSE06 single point, in the DFT code, 2 runs (97 atoms): 116 to 147 s each on 16 vCPUs (AMD EPYC).", "RPA+ single point on r²SCAN's orbitals, in the DFT code, 2 runs (97 atoms): 2,590 to 2,699 s each on 32 vCPUs (AMD EPYC).", "RPA+ single point on HSE06's orbitals, in the DFT code, 2 runs (97 atoms): 2,875 to 4,258 s each on 60 vCPUs (AMD EPYC, Intel Xeon)."]}